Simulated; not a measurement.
{"material": "amorphous Zr₇₈Ni₂₂", "nominal_atomic_percent": {"Ni": 22.0, "Zr": 78.0}, "how_its_cells_were_made": "The learned potential PET-MAD-S 1.6 cooled 6 melts of about 100 atoms (starting temperature 1800 to 2100 K) at 14 to 16 K/ps, with its pressure corrected to DFT's, to 45% of their starting temperature, and then to 300 K in a few ps. VASP, in r²SCAN at one k-point, without spin, then relaxed each glass's atoms and volume at 0 K. So fast a quench leaves more disorder than a real glass has, and the composition may really crystallise or unmix.", "cell": "Number 3 of 6. One cell's values scatter about the glass's.", "atoms_in_the_cell": {"Ni": 22, "Zr": 78}, "structure": {"method": "A learned potential's quench, relaxed in r²SCAN by VASP.", "cubic_cell_side_angstrom": 12.665, "positions_angstrom": {"Ni": [[8.68, 3.52, 3.58], [10.93, 8.42, 8.38], [2.64, 4.64, 1.08], [2.98, 3.91, 6.49], [8.69, 8.04, 0.48], [7.85, 11.84, 3.79], [4.55, 8.17, 3.79], [12.65, 3.54, 3.97], [7.21, 7.47, 9.7], [1.9, 9.82, 6.47], [1.87, 7.68, 10.24], [4.74, 8.18, 0.03], [5.22, 1.94, 10.63], [4.01, 2.67, 1.54], [5.5, 12.26, 4.51], [3.93, 3.28, 8.66], [9.4, 10.46, 5.24], [0.73, 10.99, 4.25], [7.89, 3.52, 7.96], [12.59, 10.47, 7.87], [7.66, 12.08, 9.42], [0.93, 2.4, 10.12]], "Zr": [[10.76, 3.22, 5.64], [3.57, 6.17, 8.0], [11.77, 9.38, 5.71], [6.18, 1.39, 8.46], [6.75, 6.66, 4.29], [8.16, 5.47, 1.94], [10.03, 10.77, 8.2], [5.91, 4.57, 9.77], [8.96, 5.83, 8.77], [11.5, 2.62, 11.53], [3.82, 5.92, 4.79], [12.16, 10.08, 10.47], [1.5, 12.23, 6.47], [6.29, 1.01, 2.4], [7.76, 11.88, 6.46], [10.7, 5.92, 3.92], [0.88, 5.62, 2.59], [2.94, 1.01, 9.01], [4.66, 8.46, 9.8], [6.72, 6.67, 11.98], [11.19, 6.38, 6.86], [1.09, 12.6, 11.58], [11.13, 0.41, 0.81], [4.57, 11.54, 7.06], [3.45, 6.25, 11.6], [9.32, 5.05, 11.57], [2.57, 3.29, 3.76], [4.95, 11.57, 10.04], [5.93, 3.66, 3.59], [0.67, 5.0, 12.13], [6.82, 9.97, 11.68], [9.35, 1.39, 7.95], [8.46, 4.93, 5.82], [0.87, 5.1, 5.98], [3.32, 10.43, 4.27], [10.89, 6.55, 0.87], [11.28, 3.85, 8.82], [0.28, 0.97, 3.86], [12.3, 8.44, 2.74], [12.14, 0.31, 9.12], [10.87, 11.19, 3.31], [11.14, 0.02, 6.08], [9.58, 1.18, 3.56], [1.19, 11.01, 1.65], [0.8, 2.28, 6.99], [6.24, 3.45, 0.05], [9.17, 8.54, 3.23], [2.94, 7.98, 1.89], [11.72, 6.67, 10.26], [4.91, 5.62, 1.78], [1.56, 4.67, 9.14], [6.46, 8.39, 1.86], [8.47, 2.52, 10.48], [5.23, 10.95, 1.75], [10.89, 9.89, 0.55], [7.0, 9.74, 8.47], [11.15, 3.54, 1.93], [9.37, 8.49, 10.69], [2.21, 10.46, 9.14], [4.01, 1.52, 5.89], [5.63, 3.99, 6.68], [0.74, 8.21, 12.5], [6.92, 0.44, 12.07], [6.47, 9.78, 4.74], [1.18, 2.14, 1.1], [3.16, 3.17, 11.46], [0.95, 7.86, 7.99], [8.8, 8.25, 6.48], [4.17, 8.64, 6.59], [6.35, 6.72, 7.36], [9.62, 12.06, 11.0], [3.24, 0.43, 2.98], [3.18, 10.11, 12.07], [1.56, 7.83, 4.77], [3.94, 0.54, 0.02], [7.27, 1.79, 5.54], [8.69, 2.43, 0.92], [8.38, 11.28, 1.38]]}}, "density": {"method": "The volume that VASP's r²SCAN gave after the learned potential's quench.", "known_error": "Against 31 measured amorphous metals it was 3% high on average, and its root-mean-square error in a change was 9%.", "g_per_cm3": 6.87}, "resistivity": {"method": "Calculated by the Kubo–Greenwood formula, in r²SCAN without spin, by our plane-wave PAW DFT code, at 500 eV on a shifted 3×3×3 mesh. The formula's delta function is broadened to a half-width of 0.1 eV at 1/e of its height. The conductivity is averaged over the axes. The structure is VASP's relaxed one, with no thermal motion, so the temperature enters only by the Fermi function. Spin–orbit coupling, localisation beyond the cell, and a real sample's impurities, voids and surfaces are left out.", "known_error": "It narrowly missed our bar on 93 measured amorphous metals with under 40% of Mn, Fe and Co. It was about 10% low on average, and the root-mean-square error of the logarithm was 26% (32% among films), against 53% for one constant. By a split made afterwards, the 71 that are based on transition metals give 21% against 28%, with 83% of clearly different pairs in the right order, where our bar is 85%. All ten that measure over 300 µΩ cm came out at 0.4 to 0.7 of that. Only one of the 93 held nitrogen, and none was a boride or phosphide of an early transition metal.", "at_300_k_microohm_cm": 168.0, "at_other_broadenings_microohm_cm": {"0.05 eV": 172.0, "0.2 eV": 163.0, "0.4 eV": 150.0}, "notes_on_the_results": {"cautions": ["Among the checked alloys that were calculated at 100 to 200 µΩ cm, one constant did as well as this method (22%), so a small difference from another such alloy may not be real."]}}, "density_of_states": {"method": "Our sums over the same levels, in r²SCAN without spin, by our plane-wave PAW DFT code, each broadened by exp(−x²/s²) with s = 0.15 eV, and counting both spins.", "known_error": "It wasn't checked against measurements. A measured Sommerfeld coefficient is larger than the bare one, by the electrons' coupling to vibrations and spins.", "at_the_fermi_level_per_ev_and_atom": 1.0}, "run_times": ["r²SCAN ground state and Kubo–Greenwood sums in our DFT code (100 atoms): 421 s on 16 vCPUs (AMD EPYC)."]}